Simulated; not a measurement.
{"formula": "La2O2S", "space_group": "P-3m1", "property": "an insulator's optical gap, which is its quasiparticle gap less the exciton's binding", "method": {"name": "G₀W₀ with the Bethe–Salpeter equation, starting from the crystal as relaxed in r²SCAN", "program": "dft", "as_run": ["Optical gap by G₀W₀ and the Bethe–Salpeter equation, in the DFT code, from r²SCAN's states on its structure from r²SCAN. Spin–orbit coupling, phonons and the ions' screening are left out. G₀W₀'s gap includes the effect of the self-energy's off-diagonal terms."], "by_quantity": ["optical gap: G₀W₀ and the Bethe–Salpeter equation, for the lowest exciton, which may be dark or indirect; estimated for the indirect exciton, with the direct one at 4.44 eV"], "in_general": "The lowest singlet exciton's binding energy is taken off G₀W₀'s gap from r²SCAN. Spin–orbit coupling, phonons and the ions' screening are left out. The result missed 45 measured optical gaps above 3 eV by 0.4 eV on average, against HSE06's 0.8. It averaged 0.3 eV too low above 5 eV. Those tests extrapolated the basis, where this calculation takes the DFT code's correction for it, and their errors needn't hold where compact d or f levels form a band edge. None of these tests had the self-energy's off-diagonal terms. The DFT code calculates the quasiparticle levels and solves the equation. Our own scripts extrapolate both in k-points, apply the DFT code's correction for the incomplete basis and the effect of its off-diagonal terms, subtract the binding from the gap, and use the Wannier–Mott formula for an exciton that is too wide.", "caveats": ["No parameter was fitted to measurement, but r²SCAN is G₀W₀'s usual start here because it came nearest to measured gaps in tests, which may have included this crystal."]}, "caution": "Some of these results are doubtful; see the notes after them.", "structure": {"cell": {"a": 4.059, "c": 6.963}, "sites": [["La", "2d", "1/3", "2/3", 0.2807], ["O", "2d", "1/3", "2/3", 0.6277], ["S", "1a", 0, 0, 0]], "relaxed_in": "r²SCAN", "starting_structure": "a measured one from the Crystallography Open Database"}, "values": {"optical_gap_by_G₀W₀_and_the_Bethe–Salpeter_equation_in_eV": "4.11 (estimated for the indirect exciton, with the direct one at 4.44 eV)", "energy_of_the_lowest_direct_exciton_by_G₀W₀_and_the_Bethe–Salpeter_equation_in_eV": 4.44, "excess_of_the_least_direct_gap_over_the_band_gap_by_G₀W₀_before_the_exciton_in_eV": 0.33, "binding_energy_of_the_exciton_that_the_optical_gap_counts_in_eV": 0.48, "band_gap_by_G₀W₀_before_the_exciton_in_eV": 4.59, "is_found_to_have_a_dark_or_weak_lowest_exciton_with_no_bright_line_within_0.4_eV_(counted_as_no_if_its_brightness_isn't_calculated)": false}, "notes_on_the_results": {"notes": ["Optical gap by G₀W₀ and the Bethe–Salpeter equation, in the DFT code, from r²SCAN's states on its structure from r²SCAN. Spin–orbit coupling, phonons and the ions' screening are left out. G₀W₀'s gap includes the effect of the self-energy's off-diagonal terms.", "Band gap by G₀W₀: 4.59 eV, indirect, from A to K. The least direct gap is 4.92 eV, at Γ. The band gap includes +0.11 eV from the DFT code's correction for its incomplete basis, and −0.10 eV from the self-energy's off-diagonal terms, which let the bands mix. The Bethe–Salpeter equation is solved without either, and the binding energy is then adjusted by a rough estimate of their effect.", "On r²SCAN's bands, all moved by one shift, the equation binds the lowest singlet exciton by 0.52 eV below the least direct gap, with an electronic permittivity of 4.48 in the random-phase approximation, after numerical corrections to the 0.51 and 0.50 eV that meshes of 196 and 405 k-points give. On G₀W₀'s own levels, by a run on a coarse mesh, that becomes 0.48 eV.", "The lowest singlet (2 states alike) is bright.", "Optical gap: 4.11 eV, with a numerical error of about 0.26 eV. That error's share from the basis isn't measured for this crystal, but is taken as 40% of G₀W₀'s correction for it, and at least 0.25 eV. The optical gap is an estimate of the indirect exciton's energy. Only the direct exciton is calculated, which lies at 4.44 eV, and the indirect one is taken to be bound as strongly. A compact exciton gains less from an indirect gap, so the real edge may lie somewhat higher. Light makes an indirect exciton only with a phonon, so absorption begins weakly.", "r²SCAN can mix the empty f levels of La with the d levels, which the off-diagonal terms can undo. Any remark on the bands' order is for the states before they mix.", "The compact f levels of La converge very slowly with the basis in GW, so where they form a band edge, the gap rests on the DFT code's correction for that basis, and may be off by a few tenths of an eV.", "The self-energy's off-diagonal terms, which G₀W₀ usually leaves out, are included here. On their run's k-mesh, the off-diagonal terms narrow G₀W₀'s least direct gap by 0.32 eV."], "on_the_method": {"caveats": ["The optical gap is an estimate of the indirect exciton's energy.", "The compact f levels of La converge very slowly with the basis in GW, so where they form a band edge, the gap rests on the DFT code's correction for that basis, and may be off by a few tenths of an eV.", "The self-energy's off-diagonal terms, which G₀W₀ usually leaves out, are included here."], "uncertainty_of_the_calculation": {"optical gap": "0.26 eV"}}}, "run_times": {"this_calculation": ["G₀W₀@r²SCAN quasiparticle energies with their ground state, 2 runs (5 atoms, 246 bands, 100 eV screening cutoff): 11 s (24 k-points) and 21 s (72 k-points) on 4 vCPUs (Intel Xeon).", "G₀W₀@r²SCAN quasiparticle energies without the basis correction, with their ground state (5 atoms, 72 k-points, 246 bands, 100 eV screening cutoff): 39 s on 4 vCPUs (Intel Xeon).", "G₀W₀@r²SCAN quasiparticle energies with the basis correction, with their ground state (5 atoms, 72 k-points, 183 bands, 100 eV screening cutoff): 40 s on 4 vCPUs (Intel Xeon).", "G₀W₀@r²SCAN quasiparticle energies with the basis correction and off-diagonal terms, with their ground state (5 atoms, 72 k-points, 224 bands, 100 eV screening cutoff): 75 s on 4 vCPUs (Intel Xeon).", "r²SCAN single point with band energies, 3 runs (5 atoms): from 4 s (144 k-points, bands at 9 k-points) to 8 s (450 k-points, bands at 53 k-points) on 4 vCPUs, summing to 18 s.", "r²SCAN DFPT permittivity and Born charges with their ground state (5 atoms, 144 k-points, 144-point k-mesh for the field's response in a reduced basis, 600-point k-mesh for the sum of the electric susceptibility): 45 s on 4 vCPUs (AMD EPYC).", "BSE@r²SCAN singlet and triplet excitons with their ground state and RPA screening, 5 runs (5 atoms): from 6 s (75 k-points, 6 valence and 11 conduction bands, 80 empty bands in the screening, 50 eV screening cutoff) to 2.4 min (405 k-points, 6 valence and 11 conduction bands, 80 empty bands in the screening, 50 eV screening cutoff) on 16 vCPUs, summing to 3.7 min.", "BSE@G₀W₀@r²SCAN singlet exciton with its quasiparticle energies and ground state (5 atoms, 196 k-points, 6 valence and 11 conduction bands, 226 empty bands in the screening, 100 eV screening cutoff): 5.0 min on 16 vCPUs (AMD EPYC).", "Together these used 2.6 vCPU-hours."]}}